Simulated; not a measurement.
{"formula": "Ag2CdSnSeS3", "space_group": "Cm", "property": "refractive index and optical absorption", "method": {"name": "r²SCAN+rVV10 by independent particles, moved to HSE06's gap, without excitons, local fields, phonons or spin–orbit coupling", "program": "dft", "known_error": "In our tests on 54 crystals with direct gaps over 1.2 eV, it missed the refractive index measured below the gap by 3% on average, while Abbe numbers were about a quarter too high, and absorption near the edge was often only half the measured."}, "notes": ["The onsets share the error of HSE06's gap. In our tests on 80 compounds of Cu or Ag, HSE06 missed the measured gap by 0.35 eV on average, and was usually too narrow.", "The remaining notes are on the crystal's structure and ground state.", "r²SCAN+rVV10 puts Cu's and Ag's filled d levels too high, so such a compound's gap is typically 0.6 to 1.1 eV too narrow, and can close."], "caution": "Some of these results are doubtful; see the notes after them.", "values": {"refractive_index_at_long_wavelengths": 2.61, "electronic_permittivity": 6.81, "refractive_index_at_589_nm": 2.75, "refractive_index_at_589_nm_by_polarisation": {"along b": 2.63, "at 8° from a": 2.69, "nearly perpendicular to the ab plane": 2.92}, "birefringence_at_long_wavelengths": 0.104, "birefringence_at_589_nm": 0.285, "abbe_number": null, "onset_of_direct_absorption_at_1_per_μm_eV": 1.19, "onset_above_band_gap_eV": 0.06, "onset_of_direct_absorption_at_10_per_μm_eV": 2.41, "direct_absorption_at_589_nm_per_μm": 7.4, "efficiency_of_an_ideal_solar_cell_0.5_μm_thick_by_direct_absorption_percent": 31.0}, "structure": {"cell": {"a": 8.213, "b": 8.09, "c": 7.253, "beta": 124.15}, "sites": [["Ag", "4b", 0, 0.2294, 0], ["Cd", "2a", 0.4847, 0, 0.4809], ["Sn", "2a", 0.9853, 0, 0.4857], ["Se", "2a", 0.3577, 0, 0.7452], ["S", "2a", 0.8602, 0, 0.718], ["S", "4b", 0.3681, 0.2611, 0.2418]], "relaxed_in": "r²SCAN+rVV10", "starting_structure": "a calculated one from the Open Quantum Materials Database"}, "ground_state": {"method": "r²SCAN+rVV10", "program": "dft", "energy_above_hull_meV_per_atom": 23, "magnetic_order": "none"}, "notes_on_the_results": {"notes": ["Every transition is moved up by 0.65 eV, which makes the least direct gap 1.13 eV, as in HSE06. That is also its band gap.", "The transition across r²SCAN+rVV10's least direct gap, at Γ, is allowed: its Kane energy 2|p|²/m is 1.4 eV, as a mean over polarisations. Another strong transition lies only 0.06 eV higher, and isn't counted.", "Some polarisation reaches 1 per μm at 1.14 eV, and at 1.48 eV all of them do, a spread of 0.34 eV.", "Up to 8 eV, the mean ε₂, smoothed, has peaks of 3.0 at 3.1 eV, 7.5 at 5.6 eV and 7.7 at 7.2 eV.", "Light of 589 nm lies above the direct gap, so the index there is the real part of a complex one, which we haven't tested and which can change fast with the wavelength. The mean index rises by 0.0173 from 656 to 486 nm, for an Abbe number of 101.5, which doesn't count, since the crystal absorbs at or near those wavelengths.", "Sunlight (AM1.5G) offers 43.5 mA/cm² above the band gap of 1.13 eV, of which a film 500 nm thick on a mirror, with no reflection at its front, absorbs 40.4. With only the radiative loss of a perfect absorber with that gap, a film's efficiency would be 31.0%. That is as uncertain as the absorption near the edge.", "The shift exceeds the gap that it corrects, so the strength of the absorption near the edge is uncertain."]}, "run_times": {"this_property": ["HSE06 single point with band energies (8 atoms, 75 k-points, bands at 1 k-point): 2.1 min on 16 vCPUs (AMD EPYC).", "r²SCAN+rVV10 single point with independent-particle optics, 2 runs (8 atoms, 144 k-points): 27 s (1 k-point for the optics, 11 empty bands) and 6.0 min (37 empty bands) on 4 vCPUs (AMD EPYC).", "Together these used 60 vCPU-minutes."]}}